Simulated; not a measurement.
{"formula": "Ag5Au6Zn", "space_group": "Cmmm", "property": "orbital make-up of the electronic states", "method": {"name": "r²SCAN, with Löwdin's projections of the states", "program": "our DFT code", "known_error": "In our tests on 61 crystals, our DFT code and VASP agreed within 0.05 eV on a centre and 1 point on a share nine times in ten, but another choice of orbitals often changes a share by 10 to 60% of itself, and typically moves a centre by 0.1 eV, or by 0.3 for an early metal's d and 0.7 for a metal's p."}, "notes": ["Our DFT code projects the states on free atoms' orbitals, made orthogonal by Löwdin's method, and our own script averages over energy, so counts and shares are approximate.", "A shell's centre is the mean energy of the middle 80% of its filled states, over all its element's atoms, and its marks are the means around their 10% and 90% points. Its count includes its share of the bonds, so a formally empty shell has one too.", "In our tests against measurement (in arXiv:1505.05245 and arXiv:2007.11150), r²SCAN put the d states of Zn and Cd 1.6 to 3.2 eV too high.", "Energies are from the Fermi level, and states are counted down to −12 eV, or −17 for Zn 3d. A shell may have gaps between its marks, so its centre is a mean and needn't be a level. Weight in a distant band can pull a mark far out, and the centre too.", "Densities of states are of both spins, and are converged to about 5%, except beside narrow peaks and in dips. Those at the Fermi level are averaged over about 0.1 eV, so beside a steep edge they take in its tail.", "These states are calculated without spin–orbit coupling, which would split Au 5d."], "caution": "Some of these results are doubtful; see the notes after them.", "values": {"filled_shells": {"Ag 4d": {"electrons_per_atom": 9.9, "centre_eV": -4.71, "lower_mark_eV": -6.3, "upper_mark_eV": -3.1}, "Au 5d": {"electrons_per_atom": 9.8, "centre_eV": -4.49, "lower_mark_eV": -6.3, "upper_mark_eV": -2.8}, "Zn 3d": {"electrons_per_atom": 10.0, "centre_eV": -7.78, "lower_mark_eV": -7.9, "upper_mark_eV": -6.9}}, "states_at_the_fermi_level_per_eV_per_atom": 0.28, "mean_states_per_eV_per_atom_in_ranges_from_the_fermi_level": {"−1.5 to 0 eV": 0.25, "−0.3 to 0 eV": 0.27, "0 to 0.3 eV": 0.27, "0 to 1.5 eV": 0.26}, "shares_at_the_fermi_level_percent": {"Au 5d": 16, "Ag 4d": 6, "the rest": 78}, "states_at_the_fermi_level_per_eV_per_atom_of_its_element": {"Ag 4d": 0.042, "Au 5d": 0.089, "Zn 3d": 0.004}}, "structure": {"cell": {"a": 4.065, "b": 12.314, "c": 8.196}, "sites": [["Ag", "2a", 0, 0, 0], ["Ag", "4i", 0, 0.3337, 0], ["Ag", "4j", 0, 0.3343, 0.5], ["Au", "4l", 0, 0.5, 0.2593], ["Au", "8n", 0, 0.1649, 0.2531], ["Zn", "2d", 0, 0, 0.5]], "relaxed_in": "r²SCAN", "starting_structure": "a calculated one from the Alexandria database"}, "ground_state": {"method": "r²SCAN", "program": "our DFT code", "energy_above_hull_meV_per_atom": 12, "magnetic_order": "none"}, "notes_on_the_results": {"notes": ["Within 1.5 eV of the Fermi level the density of states, per eV and atom and averaged over about 0.1 eV, is highest (0.28) at the Fermi level. Within 1.5 eV of the Fermi level it is lowest (0.23) at −0.70 eV.", "The rest of the states lies in shells that aren't named, such as most elements' outer s, or in no orbital, as between the atoms. At the Fermi level it is so large that the named shells are a poor description. Most metals' empty p shells aren't projected on, so their neighbours' counts and shares take in part of that weight.", "The remaining notes are on the crystal's structure and ground state.", "The crystal's relaxation began in space group P2/m with 12 atoms in the primitive cell, and ended within 0.03 Å of the higher symmetry of space group Cmmm."]}, "run_times": {"this_property": ["Our DFT code, r²SCAN single point with density of states (12 atoms, 405 k-points, 2,312-point k-mesh for the density of states): 47 s on 16 vCPUs (AMD EPYC)."]}}